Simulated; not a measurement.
{"formula": "W13Mn3", "space_group": "Amm2", "property": "electric field gradients and quadrupole couplings", "method": {"name": "r²SCAN", "program": "dft", "known_error": "In our tests on 74 crystals, none a known magnet or with a U, 83 quadrupole couplings lay typically 10% from the measured ones, but small ones can be far off, and in four salts with nearly degenerate d orbitals Fe's Mössbauer splittings were mostly 1.6 to 3 times too large."}, "notes": ["Spin–orbit coupling is left out, which can move the gradients at and beside W. In our tests it moved some heavy elements' by next to nothing, and Bi's in Bi₂Se₃ by over half.", "The gradients are those of the magnetic state, whose order, uneven filling of the orbitals or slight distortion can give a site a gradient or an asymmetry that the structure's symmetry forbids. An NQR line leaves out the hyperfine field of that order, which would split it.", "The remaining notes are on the crystal's structure and ground state.", "r²SCAN can give a metal moments that are too large, or that the real one lacks, and can choose the wrong order."], "caution": "Some of these results are doubtful; see the notes after them.", "structure": {"cell": {"a": 6.29, "b": 8.809, "c": 8.863}, "sites": [["W", "2a", 0, 0, -0.0044], ["W", "2a", 0, 0, 0.5], ["W", "2b", 0.5, 0, 0.4973], ["W", "4c", 0.2517, 0, 0.2448], ["W", "4d", 0, 0.2509, 0.2466], ["W", "4e", 0.5, 0.2533, 0.2476], ["W", "8f", 0.2501, 0.251, 0.496], ["Mn", "2b", 0.5, 0, -0.0054], ["Mn", "4c", 0.2482, 0, 0.7458]], "relaxed_in": "r²SCAN", "starting_structure": "a guess, made by putting other elements into a known structure and scaling its cell"}, "values": {"sites": null}, "ground_state": {"method": "r²SCAN", "program": "dft", "energy_above_hull_meV_per_atom": 113, "magnetic_order": "ferromagnetic"}, "notes_on_the_results": {"notes": ["The gradients are for atoms at rest. Vzz is the tensor's principal value of largest size, in 10²¹ V/m², and η its asymmetry. C_Q is the size of eQVzz/h, for ⁵⁵Mn, which has spin 5/2 and Q = +330 mb (Stone, IAEA, INDC(NDS)-0833, 2021). A site's number counts its element's sites in the structure's order. None is given as a value, since a gradient at Mn didn't settle.", "At Mn1, Vzz = −0.21 along c and η = 0.30, so ⁵⁵Mn has C_Q = 1.65 MHz and its highest NQR line at 0.487 MHz. A coarser mesh of k-points changes it by 21%.", "The gradient at Mn2 didn't settle, since its Vzz of about +0.24 changes by 0.07 on a coarser mesh of k-points.", "By Löwdin's projections, Mn1's d orbitals hold 5.71 electrons, and dxy + dx²−y² − (dxz + dyz)/2 − dz² is −0.04, with z along the axis of Vzz. These counts move charge from anions to cations, so they compare only between sites with like neighbours, and to about 0.03 electron. A positive imbalance makes Vzz more positive, but uneven p orbitals, which aren't counted, often outweigh it.", "Vzz at other sites: W1 +5.13, W2 +6.08 (with η = 0.97, so of unsure sign), W3 +4.97 (with η = 0.94, so of unsure sign), W4 +5.81, W5 +4.92 (with η = 0.96, so of unsure sign), W6 +5.32, W7 +4.65.", "At another element's site that isn't called unsure, a coarser mesh of k-points may change the gradient by up to a quarter, or by 0.04 × 10²¹ V/m² where it is small."]}, "run_times": {"this_property": ["r²SCAN single point with electric field gradients, 2 runs (16 atoms, spin-polarised): 3.2 min (360 k-points) and 4.2 min (700 k-points) on 16 vCPUs (Intel Xeon).", "r²SCAN single point (16 atoms, 384 k-points, spin-polarised): 93 s on 16 vCPUs (AMD EPYC).", "Together these used 2.4 vCPU-hours."]}}